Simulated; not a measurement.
{"formula": "Ti3V2Al3", "space_group": "Immm", "property": "orbital make-up of the electronic states", "method": {"name": "r²SCAN, with Löwdin's projections of the states", "program": "our DFT code", "known_error": "In our tests on 61 crystals, our DFT code and VASP agreed within 0.05 eV on a centre and 1 point on a share nine times in ten, but another choice of orbitals often changes a share by 10 to 60% of itself, and typically moves a centre by 0.1 eV, or by 0.3 for an early metal's d and 0.7 for a metal's p."}, "notes": ["Our DFT code projects the states on free atoms' orbitals, made orthogonal by Löwdin's method, and our own script averages over energy, so counts and shares are approximate.", "A shell's centre is the mean energy of the middle 80% of its filled states, over all its element's atoms, and its marks are the means around their 10% and 90% points. Its count includes its share of the bonds, so a formally empty shell has one too.", "Energies are from the Fermi level, and states are counted down to −17 eV. A shell may have gaps between its marks, so its centre is a mean and needn't be a level. Weight in a distant band can pull a mark far out, and the centre too.", "Densities of states are of both spins, and are converged to about 5%, except beside narrow peaks and in dips. Those at the Fermi level are averaged over about 0.1 eV, so beside a steep edge they take in its tail.", "The rest of the states lies in shells that aren't named, such as most elements' outer s, or in no orbital, as between the atoms. Most metals' empty p shells aren't projected on, so their neighbours' counts and shares take in part of that weight.", "The remaining notes are on the crystal's structure and ground state.", "r²SCAN can give a metal moments that are too large, or that the real one lacks, and can choose the wrong order."], "values": {"filled_shells": {"Ti 3d": {"electrons_per_atom": 3.0, "centre_eV": -1.55, "lower_mark_eV": -4.0, "upper_mark_eV": -0.3}, "V 3d": {"electrons_per_atom": 3.9, "centre_eV": -1.26, "lower_mark_eV": -2.9, "upper_mark_eV": -0.3}, "Al 3p": {"electrons_per_atom": 2.5, "centre_eV": -2.79, "lower_mark_eV": -5.8, "upper_mark_eV": -0.9}}, "states_at_the_fermi_level_per_eV_per_atom": 0.62, "mean_states_per_eV_per_atom_in_ranges_from_the_fermi_level": {"−1.5 to 0 eV": 1.07, "−0.3 to 0 eV": 0.64, "0 to 0.3 eV": 0.6, "0 to 1.5 eV": 1.01}, "shares_at_the_fermi_level_percent": {"Ti 3d": 49, "V 3d": 36, "Al 3p": 8, "the rest": 7}, "states_at_the_fermi_level_per_eV_per_atom_of_its_element": {"Ti 3d": 0.81, "V 3d": 0.89, "Al 3p": 0.13}}, "structure": {"cell": {"a": 3.23, "b": 4.379, "c": 17.62}, "sites": [["Ti", "2a", 0, 0, 0], ["Ti", "4j", 0.5, 0, 0.3736], ["V", "4i", 0, 0, 0.2567], ["Al", "2c", 0.5, 0.5, 0], ["Al", "4j", 0.5, 0, 0.137]], "relaxed_in": "r²SCAN", "starting_structure": "a calculated one from the Alexandria database"}, "ground_state": {"method": "r²SCAN", "program": "our DFT code", "energy_above_hull_meV_per_atom": 58, "magnetic_order": "antiferromagnetic"}, "notes_on_the_results": {"notes": ["Within 1.5 eV of the Fermi level the density of states, per eV and atom and averaged over about 0.1 eV, is highest (1.68) at −1.10 eV. It stays above half of that from −1.58 to −0.68 eV, which reaches beyond those 1.5 eV. Within 1.5 eV of the Fermi level it is lowest (0.58) at +0.10 eV."]}, "run_times": {"this_property": ["Our DFT code, r²SCAN single point with density of states (16 atoms, 264 k-points, 1,200-point k-mesh for the density of states, spin-polarised): 77 s on 16 vCPUs (AMD EPYC)."]}}